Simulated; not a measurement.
{"formula": "PdSn5As4", "space_group": "I4/mmm", "property": "Mössbauer parameters", "of": {"nucleus": "119Sn"}, "method": {"name": "r²SCAN", "program": "dft", "known_error": "In our tests its isomer shifts missed 27 measured ones by 0.12 mm/s on average, and its splittings were typically a quarter off, and too large for tin(II)."}, "notes": ["The parameters are for atoms at rest. Velocities are for the γ ray of 23.87 keV. The splitting has the sign of eQVzz, for the excited level's tabulated quadrupole moment Q of −132 mb (Stone, IAEA, INDC(NDS)-0833, 2021). A site's number counts its element's sites in the structure's order.", "The isomer shift is against CaSnO₃ or SnO₂, from the density at the nucleus by a straight line that is fitted to the measured shifts of 27 sites. How well it ranks similar crystals hasn't been tested.", "Spin–orbit coupling is left out, which can move the gradients at and beside Sn. In our tests it moved some heavy elements' by next to nothing, and Bi's in Bi₂Se₃ by over half."], "structure": {"cell": {"a": 4.009, "c": 28.626}, "sites": [["Pd", "2a", 0, 0, 0], ["Sn", "2b", 0, 0, 0.5], ["Sn", "4e", 0, 0, 0.0953], ["Sn", "4e", 0, 0, 0.2991], ["As", "4e", 0, 0, 0.1985], ["As", "4e", 0, 0, 0.3966]], "relaxed_in": "r²SCAN", "starting_structure": "a calculated one from the Alexandria database"}, "values": {"sites": {"Sn1": {"isomer_shift_mm_per_s": 2.44, "quadrupole_splitting_mm_per_s": -1.13, "Vzz_1e21_V_per_m2": 13.6, "asymmetry": 0, "Vzz_axis": "along c (towards a neighbouring As)"}, "Sn2": {"isomer_shift_mm_per_s": 2.43, "quadrupole_splitting_mm_per_s": 0.5, "Vzz_1e21_V_per_m2": -6.04, "asymmetry": 0, "Vzz_axis": "along c (along its bonds to As and Pd)"}, "Sn3": {"isomer_shift_mm_per_s": 2.43, "quadrupole_splitting_mm_per_s": 0.13, "Vzz_1e21_V_per_m2": -1.58, "asymmetry": 0, "Vzz_axis": "along c (towards a neighbouring As)"}}, "mean_isomer_shift_mm_per_s": 2.43}, "ground_state": {"method": "r²SCAN", "program": "dft", "energy_above_hull_meV_per_atom": 90, "magnetic_order": "none"}, "notes_on_the_results": {"notes": ["At Sn3, a coarser mesh of k-points changes the quadrupole splitting by 0.02 mm/s.", "By Löwdin's projections, Sn1's valence shell holds 1.61 s and 2.30 p electrons, of which the p orbital along the axis of Vzz holds 0.63 electrons, and the two across it 0.83 each on average; Sn2's valence shell holds 1.55 s and 2.18 p electrons, of which the p orbital along the axis of Vzz holds 0.80 electrons, and the two across it 0.69 each on average; Sn3's valence shell holds 1.52 s and 2.12 p electrons, of which the p orbital along the axis of Vzz holds 0.72 electrons, and the two across it 0.70 each on average. These counts move charge from anions to cations, so they compare only between sites with like neighbours, and to about 0.03 electron. In our tests such counts followed large changes of a gradient, but not always those of about 10%. In a few test crystals an s electron was worth about +3.6 mm/s of shift, and a p electron −0.4."]}, "run_times": {"this_property": ["r²SCAN single point with electric field gradients, 2 runs (10 atoms): 13 s (1,600 k-points) and 14 s (1,024 k-points) on 16 vCPUs (AMD EPYC).", "r²SCAN single point (10 atoms, 400 k-points): 34 s on 4 vCPUs (Intel Xeon).", "Together these used 9.5 vCPU-minutes."]}}